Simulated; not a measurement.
{"formula": "Li3MnO4", "space_group": "Pmn2_1", "property": "band gap and magnetic moments under pressure", "method": {"name": "r²SCAN+U (U = 1.7 eV on Mn), from cells of slightly less and more volume with the shape and atoms relaxed, at 0 K", "program": "dft", "known_error": "In our tests of r²SCAN on nine mostly stiff crystals without moments, the gap's dE/d ln V was on average 1.0 eV from the measured one and its dE/dP 7 meV per GPa, though a soft crystal's error per GPa can be many times that, and those tests say nothing of a magnet's slopes."}, "notes": ["The remaining notes are on the crystal's structure and ground state.", "In our tests on oxides, the gap in r²SCAN with a U missed measured ones by 0.5 eV on average, and was about as often too wide as too narrow.", "r²SCAN+U can choose the wrong magnetic order, or give one to a crystal that really has none."], "caution": "Some of these results are doubtful; see the notes after them.", "values": {"gap_slope_with_pressure_meV_per_GPa": -8.8, "gap_slope_with_log_volume_eV": 0.62, "least_direct_gap_slope_with_log_volume_eV": 0.48, "log_moment_slope_with_log_volume": 0.11, "hydrostatic_bulk_modulus_GPa": 70.4}, "structure": {"cell": {"a": 6.254, "b": 5.373, "c": 4.915}, "sites": [["Li", "2a", 0, 0.162, 0], ["Li", "4b", 0.2476, 0.3296, 0.4992], ["Mn", "2a", 0, 0.8282, 0.4915], ["O", "2a", 0, 0.1277, 0.5982], ["O", "2a", 0, 0.8239, 0.1471], ["O", "4b", 0.223, 0.6795, 0.6006]], "relaxed_in": "r²SCAN+U (U = 1.7 eV on Mn)", "starting_structure": "a calculated one from the Materials Cloud three-dimensional crystals database, as copied in the data set Massive Atomic Diversity"}, "ground_state": {"method": "r²SCAN+U", "program": "dft", "energy_above_hull_meV_per_atom": 60, "band_gap_eV": 2.12, "magnetic_order": "ferromagnetic", "kind_of_order_is_decided_in_this_method": false}, "notes_on_the_results": {"notes": ["With 2% less and more volume (steps of 0.02 in ln V), and the shape and atoms relaxed, in the same magnetic order, the pressure changes by +1.47 and −1.34 GPa, which is a bulk modulus of 70.4 GPa. Each 1% of volume changes a by 0.29%, b by 0.31% and c by 0.40%.", "The r²SCAN+U gap changes by −13 meV when squeezed and by +12 meV when stretched, so dE/d ln V is 0.62 eV and dE/dP is −8.8 meV per GPa.", "The least direct gap changes by −10 meV when squeezed and by +9 meV when stretched, so its dE/d ln V is 0.48 eV and its dE/dP is −6.8 meV per GPa.", "The integral of the spin density's size, which is 0.29 μB per atom, changes by −0.21% when squeezed and by +0.21% when stretched, so d ln m/d ln V is 0.11. The net moment doesn't change.", "A slope of under 1 eV in the volume is within the method's error, so even its sign is unsure.", "The remaining notes are on the crystal's structure and ground state.", "The magnetic order is undecided, since the lowest states are too close to rank with confidence.", "The gap depends on the order: in r²SCAN+U and on the same k-points, another state, with opposed spins and no net moment, has a gap that is 0.32 eV wider."]}, "run_times": {"this_property": ["r²SCAN+U relaxation in a fixed cell, 8 runs (16 atoms, 240 k-points, spin-polarised): from 18 s (2 steps) to 36 s (5 steps) on 16 vCPUs (AMD EPYC), summing to 3.6 min.", "r²SCAN+U single point with band energies, 3 runs (16 atoms, 240 k-points, bands at 60 k-points, spin-polarised): 19 to 29 s each on 16 vCPUs (AMD EPYC), summing to 68 s.", "Together these used 76 vCPU-minutes."]}}